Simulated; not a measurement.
{"formula": "LaAgZnF6", "space_group": "P4_2nm", "property": "phonon spectrum", "method": {"name": "harmonic phonons by finite displacements in r²SCAN", "program": "Our DFT code for the forces and phonopy 4.13 for the interpolation, with our own scripts for the force constants and sums", "known_error": "In our tests of r²SCAN, 11 of 136 crystals with a measured structure had an imaginary mode, and in 7 crystals whose lowest mode was at 20i to 73i cm⁻¹, VASP's lay within 9 cm⁻¹ of it."}, "notes": ["The force constants are from frozen waves at 6 distinct wavevectors, on a superlattice that is at least 10 Å across.", "The LO–TO splitting is from Born charges and ε∞ found by perturbation theory in our DFT code with r²SCAN.", "The zone's boundary is listed only where a wave doubles the cell.", "The dispersion's lines are in the reciprocal axes of the conventional cell, and run from Γ up to the wave that doubles the primitive cell. A point with * is interpolated, which is least sure for the lowest branches, and can make a real mode imaginary. At ζ = 0 the longitudinal modes have their shift for that direction.", "A negative frequency is an imaginary one.", "The remaining notes are on the crystal's structure and ground state.", "r²SCAN puts Cu's and Ag's filled d levels too high, so such a compound's gap is typically 1 to 2 eV too narrow, and can close."], "caution": "Some of these results are doubtful; see the notes after them.", "structure": {"cell": {"a": 5.246, "c": 10.471}, "sites": [["Ag", "2a", 0, 0, 0], ["La", "2a", 0, 0, 0.3271], ["Zn", "2a", 0, 0, 0.6643], ["F", "4c", 0.1789, 0.1789, 0.5143], ["F", "4c", 0.188, 0.188, 0.806], ["F", "4c", 0.2288, 0.2288, 0.1738]], "relaxed_in": "r²SCAN", "starting_structure": "a calculated one from the Alexandria database"}, "values": {"has_imaginary_modes": true, "most_imaginary_frequency_cm-1": -39, "most_imaginary_at": "M", "highest_frequency_cm-1": 498, "optical_frequencies_at_gamma_cm-1": [-27, -27, -27, 35, 44, 44, 64, 68, 68, 91, 91, 107, 111, 121, 128, 128, 129, 129, 131, 163, 168, 168, 184, 188, 188, 195, 202, 202, 205, 231, 245, 245, 249, 257, 263, 265, 265, 277, 295, 295, 338, 338, 346, 350, 379, 379, 385, 389, 402, 484, 498], "frequencies_at_zone_boundary_cm-1": {"M": [-39, -39, 33, 33, 48, 48, 59, 59, 70, 70, 74, 74, 99, 99, 104, 104, 110, 110, 112, 112, 142, 142, 153, 153, 166, 166, 199, 199, 208, 208, 216, 216, 229, 229, 251, 251, 256, 256, 270, 270, 296, 296, 305, 305, 338, 338, 379, 379, 379, 379, 443, 443, 466, 466], "A": [-37, -37, 34, 34, 50, 50, 68, 69, 74, 74, 78, 82, 86, 92, 98, 103, 103, 108, 112, 112, 136, 136, 153, 153, 167, 176, 201, 201, 209, 209, 215, 215, 229, 235, 241, 257, 257, 257, 269, 269, 277, 304, 304, 316, 338, 338, 372, 379, 379, 383, 442, 445, 466, 467], "Z": [-24, -24, 11, 11, 17, 17, 36, 36, 64, 64, 74, 74, 89, 89, 96, 96, 120, 120, 126, 126, 128, 128, 168, 168, 184, 184, 189, 189, 200, 200, 203, 203, 245, 245, 253, 253, 259, 259, 265, 265, 295, 295, 338, 338, 344, 344, 379, 379, 385, 385, 413, 413, 494, 494], "X": [34, 34, 42, 42, 50, 50, 60, 60, 73, 73, 84, 84, 89, 89, 105, 105, 108, 108, 122, 122, 142, 142, 160, 160, 167, 167, 185, 185, 194, 194, 211, 211, 217, 217, 240, 240, 251, 251, 278, 278, 295, 295, 332, 332, 355, 355, 366, 366, 374, 374, 454, 454, 477, 477], "R": [42, 42, 44, 44, 49, 49, 51, 51, 77, 77, 82, 82, 89, 89, 107, 107, 117, 117, 122, 122, 131, 131, 160, 160, 169, 169, 184, 184, 192, 192, 212, 212, 221, 221, 235, 235, 256, 256, 277, 277, 295, 295, 337, 337, 349, 349, 367, 367, 373, 373, 458, 458, 473, 473]}, "dispersion_cm-1": {"(ζ, 0, 0)": {"ζ = 0": [-27, -27, -23, 0, 0, 0, 35, 44, 46, 64, 68, 80, 91, 94, 107, 111, 121, 127, 129, 129, 131, 144, 163, 168, 172, 184, 188, 195, 197, 202, 204, 205, 231, 245, 247, 249, 257, 263, 265, 267, 277, 295, 308, 338, 346, 350, 359, 379, 385, 389, 402, 466, 484, 498], "ζ = 1/4*": [7, 20, 31, 32, 33, 44, 54, 55, 60, 63, 76, 81, 86, 90, 104, 106, 117, 118, 125, 131, 134, 144, 164, 165, 165, 180, 184, 189, 195, 198, 205, 209, 220, 233, 238, 248, 252, 255, 273, 278, 282, 306, 323, 324, 342, 359, 360, 370, 383, 383, 428, 466, 479, 489], "ζ = 1/2": [34, 34, 42, 42, 50, 50, 60, 60, 73, 73, 84, 84, 89, 89, 105, 105, 108, 108, 122, 122, 142, 142, 160, 160, 167, 167, 185, 185, 194, 194, 211, 211, 217, 217, 240, 240, 251, 251, 278, 278, 295, 295, 332, 332, 355, 355, 366, 366, 374, 374, 454, 454, 477, 477]}, "(ζ, ζ, 0)": {"ζ = 0": [-27, -27, -23, 0, 0, 0, 35, 44, 46, 64, 68, 80, 91, 94, 107, 111, 121, 127, 129, 129, 131, 144, 163, 168, 172, 184, 188, 195, 197, 202, 204, 205, 231, 245, 247, 249, 257, 263, 265, 267, 277, 295, 308, 338, 346, 350, 359, 379, 385, 389, 402, 466, 484, 498], "ζ = 1/4*": [-33, 21, 27, 40, 46, 48, 50, 63, 64, 74, 81, 83, 92, 93, 104, 105, 112, 113, 118, 123, 139, 145, 159, 159, 170, 172, 180, 190, 199, 204, 205, 213, 218, 228, 239, 251, 252, 268, 270, 277, 286, 300, 310, 337, 339, 346, 364, 372, 378, 389, 434, 458, 470, 486], "ζ = 1/2": [-39, -39, 33, 33, 48, 48, 59, 59, 70, 70, 74, 74, 99, 99, 104, 104, 110, 110, 112, 112, 142, 142, 153, 153, 166, 166, 199, 199, 208, 208, 216, 216, 229, 229, 251, 251, 256, 256, 270, 270, 296, 296, 305, 305, 338, 338, 379, 379, 379, 379, 443, 443, 466, 466]}, "(0, 0, ζ)": {"ζ = 0": [-27, -27, -27, 0, 0, 0, 35, 44, 44, 64, 68, 68, 91, 91, 107, 111, 121, 127, 127, 129, 129, 131, 163, 168, 168, 188, 188, 191, 195, 202, 202, 205, 245, 245, 249, 251, 257, 265, 265, 266, 295, 295, 338, 338, 338, 350, 379, 379, 385, 389, 402, 419, 490, 498], "ζ = 1/4*": [-26, -26, -22, 10, 10, 29, 38, 41, 41, 66, 66, 72, 93, 93, 105, 106, 111, 127, 127, 128, 128, 128, 168, 168, 172, 189, 189, 190, 197, 203, 203, 204, 245, 245, 251, 252, 256, 264, 265, 265, 295, 295, 338, 338, 339, 348, 379, 379, 385, 387, 406, 417, 491, 497], "ζ = 1/2": [-24, -24, 11, 11, 17, 17, 36, 36, 64, 64, 74, 74, 89, 89, 96, 96, 120, 120, 126, 126, 128, 128, 168, 168, 184, 184, 189, 189, 200, 200, 203, 203, 245, 245, 253, 253, 259, 259, 265, 265, 295, 295, 338, 338, 344, 344, 379, 379, 385, 385, 413, 413, 494, 494]}}, "density_of_states": {"bin_width_cm-1": 25, "percent_of_modes": [1, 7, 8, 8, 9, 5, 7, 7, 7, 4, 7, 4, 3, 5, 5, 4, 0, 2, 3, 2], "percent_imaginary": 1.7}, "mean_frequency_cm-1": null, "zero_point_energy_meV_per_atom": null, "vibrational_entropy_J_per_K_mol_atoms": null, "isochoric_heat_capacity_J_per_K_mol_atoms": null}, "ground_state": {"method": "r²SCAN", "program": "our DFT code", "energy_above_hull_meV_per_atom": 128, "magnetic_order": "none"}, "notes_on_the_results": {"notes": ["There are imaginary modes at 4 of the 6 wavevectors that were calculated. The lowest calculated mode is 39i cm⁻¹ at M. It has 38% of its kinetic energy on F, 36% on La and 26% on Ag, and moves the atoms mostly perpendicular to c. F moves furthest. So the crystal would distort at 0 K, unless zero-point motion prevents it. Heat can make such a structure stable, which harmonic phonons can't show.", "The optical frequencies at Γ are without the shift of the longitudinal modes, which takes none above the highest.", "The sums over the modes don't count as values, since they need every mode to be real. With every imaginary mode, which is 1.7% of all, taken as a real one of the same size, the sums over the zone give a mean frequency of 202 cm⁻¹, a zero-point energy of 37.5 meV per atom, and at 298 K an entropy of 33.4 and a heat capacity of 22.5 J/(K·mol of atoms). The lowest gap in the spectrum runs from 389 to 402 cm⁻¹."]}, "run_times": {"this_property": ["Our DFT code, r²SCAN single point (18 atoms, 64 k-points): 40 s on 4 vCPUs (Intel Xeon).", "Our DFT code, r²SCAN single point, 73 runs: from 7 s (18 atoms, 64 k-points) to 70 s (36 atoms, 32 k-points) on 16 vCPUs, summing to 38 min.", "Our DFT code, r²SCAN DFPT permittivity and Born charges with their ground state (18 atoms, 36 k-points, further k-points of its own for the field's response): 32 s on 16 vCPUs (Intel Xeon).", "phonopy, phonon spectrum and thermal properties from given force constants (18 atoms): 4 s on 4 vCPUs (AMD EPYC).", "phonopy, phonon density of states from given force constants (18 atoms): 2 s on 4 vCPUs (AMD EPYC).", "phonopy, phonon dispersion from given force constants (18 atoms): 2 s on 4 vCPUs (AMD EPYC).", "Together these used 10 vCPU-hours."]}}